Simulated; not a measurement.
{"formula": "RbKTcF6", "space_group": "P-31c", "property": "effective masses", "method": {"name": "r²SCAN without spin–orbit coupling or phonons, as the bare bands' conductivity masses, averaged over each edge's carriers at 300 K", "program": "The DFT code and BoltzTraP2 26.3.1"}, "notes": ["A carrier's mass is the harmonic mean over directions.", "The distance to the next band is the least at one k-point, among the states within 0.1 eV of the edge.", "A density-of-states mass is that of one band with both spins which would hold as many carriers.", "The moments are held in their order, which a real crystal may have lost at 300 K. Another order, even of nearly the same energy, can halve or double a heavy mass.", "Values are capped at 50 mₑ. A heavier mass is only rough, and the interpolation's noise can make it far too light.", "The remaining notes are on the crystal's structure and ground state.", "r²SCAN can choose the wrong magnetic order, or give one to a crystal that really has none."], "caution": "Some of these results are doubtful; see the notes after them.", "values": {"electron_mass_mₑ": "over 50", "electron_masses_by_direction_mₑ": {"in the ab plane": "over 50", "along c": "over 50"}, "electron_density_of_states_mass_mₑ": 27, "effective_density_of_conduction_states_at_300_K_per_cm3": 3.5e+21, "conduction_bottom_at": "Γ", "distance_to_the_next_conduction_band_of_its_spin_eV": 0.0, "distance_to_the_conduction_bottom_of_the_other_spin_eV": 1.32, "hole_mass_mₑ": 28, "hole_masses_by_direction_mₑ": {"in the ab plane": 40, "along c": 18}, "hole_density_of_states_mass_mₑ": 16, "effective_density_of_valence_states_at_300_K_per_cm3": 1.6e+21, "valence_top_at": "Γ", "distance_to_the_next_valence_band_of_its_spin_eV": 0.0, "distance_to_the_valence_top_of_the_other_spin_eV": 2.65}, "structure": {"cell": {"a": 6.587, "c": 8.455}, "sites": [["Rb", "2c", "1/3", "2/3", 0.25], ["K", "2b", 0, 0, 0], ["Tc", "2d", "2/3", "1/3", 0.25], ["F", "12i", 0.0951, 0.4164, 0.6209]], "relaxed_in": "r²SCAN", "starting_structure": "a calculated one from the Alexandria database"}, "ground_state": {"method": "r²SCAN", "program": "dft", "energy_above_hull_meV_per_atom": 45, "magnetic_order": "ferromagnetic", "kind_of_order_is_decided_in_this_method": false}, "notes_on_the_results": {"notes": ["Electrons, whose edge lies at Γ: 110 mₑ in the ab plane and 180 along c, with a harmonic mean of 120. Their density-of-states mass, that of one band with both spins which would hold as many carriers as all their valleys do, is 26.7 mₑ. At the edge's own wavevector, the next band of its spin lies 0.01 eV higher. Among the states within 0.1 eV of the edge, that vertical distance falls to zero. The other spin's edge lies about 1.32 eV higher.", "Two bands of one spin meet at the valence top, to within 5 meV.", "A check of the slopes at some points suggests that the interpolation makes the holes about 11% too heavy.", "The remaining notes are on the crystal's structure and ground state.", "The magnetic order is undecided, since the lowest states are too close to rank with confidence.", "The gap depends on the order: in r²SCAN and on the same k-points, another state, with opposed spins and no net moment, has a gap that is 0.07 eV wider.", "Without a U, the gap in r²SCAN of a compound with moments on an open d shell can be several times too narrow."], "on_the_method": {"known_error": "We have no test on magnets or on bands as narrow as its electrons' and holes', whose masses depend strongly on the functional, and whose real carriers often hop as small polarons."}}, "run_times": {"this_property": ["r²SCAN single point with band energies, 4 runs (18 atoms, 150 k-points, spin-polarised): from 14 s (bands at 32 k-points) to 85 s (bands at 320 k-points) on 16 vCPUs (Intel Xeon), summing to 2.9 min.", "BoltzTraP2, band interpolation and Boltzmann transport (18 atoms, 12 bands, 72 irreducible k-points): 5 s on 4 vCPUs (AMD EPYC).", "Together these used 47 vCPU-minutes."]}}